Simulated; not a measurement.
{"formula": "FeAs2O6", "space_group": "C2/m", "property": "refractive index and optical absorption", "method": {"name": "r²SCAN+U by independent particles, moved to HSE06's gap, without excitons, local fields, phonons or spin–orbit coupling", "program": "dft", "known_error": "We have no test on magnets, and in our tests on 54 other crystals with direct gaps over 1.2 eV, it missed the refractive index measured below the gap by 3% on average."}, "notes": ["In a magnet one shift for all transitions is crude, and those within an ion's own shell, which colour many such crystals, are missing.", "The onsets share the error of HSE06's gap. In our tests on 44 magnetic insulators of 3d metals, HSE06 missed the measured gap, mostly an edge of absorption, by 0.7 eV on average, and was usually too wide.", "The remaining notes are on the crystal's structure and ground state.", "In our tests on oxides, the gap in r²SCAN with a U missed measured ones by 0.5 eV on average, and was about as often too wide as too narrow.", "r²SCAN+U can choose the wrong magnetic order, or give one to a crystal that really has none.", "With a U, an order of the d orbitals can distort a crystal far more than it really does."], "caution": "The crystal's structure or ground state is in some doubt; see the notes after the results.", "structure": {"cell": {"a": 4.809, "b": 8.278, "c": 4.603, "beta": 90.14}, "sites": [["Fe", "2a", 0, 0, 0], ["As", "4h", 0, 0.3331, 0.5], ["O", "4i", 0.3658, 0, 0.2795], ["O", "8j", 0.1831, 0.1822, 0.7195]], "relaxed_in": "r²SCAN+U (U = 2.5 eV on Fe)", "starting_structure": "a calculated one, made by putting other elements into a structure from the Materials Project or the Crystallography Open Database and relaxing it with the learned potential PET-OMat"}, "values": {"refractive_index_at_long_wavelengths": 1.96, "electronic_permittivity": 3.83, "refractive_index_at_589_nm": 1.99, "refractive_index_at_589_nm_by_polarisation": {"at 11° from c": 1.94, "along b": 2.02, "at 11° from a": 2.02}, "birefringence_at_long_wavelengths": 0.073, "birefringence_at_589_nm": 0.077, "abbe_number": null, "onset_of_direct_absorption_at_1_per_μm_eV": 4.14, "onset_above_band_gap_eV": 1.66, "onset_of_direct_absorption_at_10_per_μm_eV": 5.05, "direct_absorption_at_589_nm_per_μm": 0, "efficiency_of_an_ideal_solar_cell_0.5_μm_thick_by_direct_absorption_percent": 0.7}, "ground_state": {"method": "r²SCAN+U", "program": "dft", "energy_above_hull_meV_per_atom": 0, "magnetic_order": "antiferromagnetic"}, "notes_on_the_results": {"notes": ["Every transition is moved up by 0.61 eV, which makes the least direct gap 2.48 eV, as in HSE06. That is also its band gap.", "The transition across r²SCAN+U's least direct gap is forbidden or nearly so: its Kane energy 2|p|²/m is under 0.01 eV. The first transition at that point whose mean Kane energy is 1 eV or more lies 2.10 eV higher.", "Direct absorption that is under 1 per μm, but can still matter in a thick piece, begins at the least direct gap of 2.48 eV.", "Some polarisation reaches 1 per μm at 3.74 eV, and at 4.47 eV all of them do, a spread of 0.73 eV. The first polarisation lies at 44° from a and the last at 27° from a, 71° apart. In between, the strongest absorption falls back to 0.77 per μm, at 3.84 eV.", "Up to 9 eV, the mean ε₂, smoothed, has peaks of 2.7 at 6.7 eV and 2.1 at 7.6 eV.", "The mean index rises by 0.0278 from 656 to 486 nm, for an Abbe number of 35.7, which doesn't count, since the crystal absorbs at or near those wavelengths.", "Sunlight (AM1.5G) offers 6.5 mA/cm² above the band gap of 2.48 eV, of which a film 500 nm thick on a mirror, with no reflection at its front, absorbs 0.4. With only the radiative loss of a perfect absorber with that gap, a film's efficiency would be 0.7%.", "The remaining notes are on the crystal's structure and ground state.", "The crystal's structure is within 0.1 Å of space group P-31m.", "The crystal's relaxation began in space group P-31m with 9 atoms in the primitive cell, and didn't keep that symmetry.", "Learned potentials relaxed some other structures of this formula and put them higher, and DFT didn't calculate them, so one may still be lower."]}, "run_times": {"this_property": ["HSE06 single point with band energies (18 atoms, 42 k-points, bands at 4 k-points, spin-polarised): 52 s on 16 vCPUs (Intel Xeon).", "r²SCAN+U single point with independent-particle optics, 2 runs (18 atoms, 192 k-points, spin-polarised): 19 s (1 k-point for the optics, 35 empty bands) and 20 min (55 empty bands) on 16 vCPUs (AMD EPYC).", "Together these used 5.6 vCPU-hours."]}}